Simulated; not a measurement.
{"material": "V₃Rh on AlP(110)", "family": "metallic compounds on III–V and II–VI semiconductors", "design": {"semiconductor": "AlP", "face": "(110)", "contact": "V3Rh"}, "name": "V₃Rh on AlP(110)", "semiconductor": "AlP", "semiconductor_face": "(110)", "contact": "V3Rh", "contact_structure": "relaxed from COD 1538188", "contact_space_group": "Pm-3n", "spin": "none, so any magnetic order is left out", "terminating_element": null, "segregated_element": null, "method": "Periodic cells of alternating semiconductor and contact, each with two interfaces and its own orientation of the contact, which takes the strain. The learned potential PET-MAD chose each cell's endings and arrangement. Our DFT code then relaxed all but the semiconductor's middle in r²SCAN (PAW, 480 eV). A barrier joins r²SCAN's Fermi level to the bulk's HSE06 band edges through the electrostatic potential in that middle, with spin–orbit coupling in the valence edge. It and the interface energy are means of the cell's two interfaces. The interface energy is against the bulk semiconductor and the strained contact, whose strain energy is the learned potential's, at the chemical potentials given, which are in the middle of any range that is left free, and against the pure element for any added atoms. That with no reservoir has each cell at the potentials that favour it least, of those that the two crystals allow. A relaxation has settled once its forces are under 0.12 eV/Å and the next step promises under 0.03 eV, or once they are under 0.35 eV/Å and two steps have gained under 0.03 eV.", "check_against_measurements": {"summary": "This method failed its comparison with measurements on such contacts. Against 47 published barriers of cleanly laid contacts on III–V crystals, nearly all pure metals and two on an antimony-covered face, it was 0.30 eV off (root mean square), and 0.19 eV too low on average. The difference between two contacts on one crystal was 0.22 eV off, which is worse than the 0.17 eV of predicting none, though the difference between two semiconductors under one metal did beat that. These compounds, the ordered alloys and interface energies are unchecked. So these values are this method's, and aren't known to be a real contact's.", "properties": {}}, "notes": ["with one cell, the barrier is that of the arrangement found, and another search could give a different one", "every interface is clean and at 0 K; the search lets the outer 3 to 4 Å of each crystal mix, which for a reactive metal can take up most or all of the contact, as that may be only 11 Å thick", "the search is short and can miss the lowest arrangement, and the barriers have no image lowering or band bending", "the k-mesh is shifted to leave out the zone's centre, so states at a band's very edge aren't sampled; a negative barrier means that the Fermi level lies in the band, and its size is rough", "VASP supplied the band edges' small steps from the k-mesh to the true extrema, and the spin–orbit shift"], "caution": "Some of these results are doubtful; see the notes after them.", "electron_barrier_eV": 0.74, "hole_barrier_eV": 1.52, "hse06_band_gap_eV": 2.26, "interface_energy_J_per_m2": 1.0, "interface_energy_with_no_reservoir_J_per_m2": 1.4, "values_are": "means over the cells", "cells_without_a_result": 0, "barrier_standard_error_eV": 0.14, "barrier_standard_error_is": "from the 0.14 eV by which such a contact's cells usually scatter", "chemical_potentials_against_the_elements_eV": {"Al": -0.75, "P": -0.75, "V": -0.24, "Rh": -0.73}, "cells": [{"contact_face": "(110)", "contact_strains_percent": [-0.2, -0.2], "area_angstrom2": 63.5, "formula": "Al37P40Rh15V49", "electron_barrier_eV": 0.74, "hole_barrier_eV": 1.52, "interface_energy_J_per_m2": 1.0, "k_mesh": [4, 4, 1], "largest_force_eV_per_angstrom": 0.053, "relaxation_settled": true, "thickest_mixed_layer_angstrom": 1.3, "contact_atoms": 64, "contact_atoms_over_3.6_angstrom_from_the_semiconductors": 39, "structure_from_the_learned_potential": {"lattice_angstrom": [[3.869, 5.472, 0.0], [-7.738, 5.472, 0.0], [0.051, 2.801, 37.611]], "species": ["V", "V", "V", "V", "V", "V", "V", "V", "V", "V", "V", "V", "P", "Rh", "Rh", "Rh", "P", "V", "Al", "Al", "P", "Al", "P", "P", "Al", "P", "Al", "P", "Al", "Al", "Al", "P", "Al", "P", "P", "Al", "P", "Al", "P", "Al", "P", "Al", "P", "Al", "P", "Al", "P", "Al", "P", "Al", "P", "Al", "P", "Al", "P", "Al", "P", "Al", "P", "Al", "P", "Al", "P", "Al", "P", "Al", "P", "Al", "P", "Al", "P", "Al", "P", "Al", "P", "Al", "P", "P", "P", "Al", "Al", "Al", "P", "Al", "Al", "P", "P", "P", "Al", "Al", "P", "P", "P", "V", "V", "V", "V", "V", "V", "V", "V", "V", "V", "V", "V", "Rh", "Rh", "Rh", "Rh", "V", "V", "V", "V", "V", "V", "V", "V", "V", "V", "V", "V", "Rh", "Rh", "Rh", "Rh", "V", "V", "V", "V", "V", "V", "V", "V", "V", "V", "V", "V", "Rh", "Rh", "Rh", "Rh"], "cartesian_positions_angstrom": [[-3.62, 5.548, -15.649], [-0.744, 5.492, -15.524], [-4.596, 8.279, -15.506], [0.244, 2.796, -15.471], [3.575, 5.556, -14.678], [-0.239, 8.3, -14.673], [-2.153, 9.691, -14.664], [1.659, 6.914, -14.59], [-2.702, 6.877, -13.929], [-5.534, 6.784, -13.858], [1.314, 4.148, -13.84], [-1.766, 4.2, -13.827], [-4.069, 4.947, -13.35], [-0.329, 6.239, -13.05], [-3.944, 8.868, -12.977], [-0.261, 2.201, -12.942], [-7.018, 5.544, -12.427], [2.193, 5.427, -12.075], [-2.598, 2.372, -11.927], [-1.78, 8.035, -11.761], [-0.043, 4.253, -11.764], [-5.784, 8.157, -11.517], [-3.934, 4.178, -11.3], [1.9, 6.773, -9.788], [-3.836, 10.91, -9.839], [-1.905, 6.9, -9.646], [-0.048, 5.434, -9.661], [-5.843, 6.878, -9.542], [-3.851, 5.632, -9.484], [-1.929, 2.682, -7.79], [-1.921, 8.24, -7.719], [-3.858, 9.597, -7.822], [-5.802, 8.248, -7.663], [-0.027, 4.076, -7.733], [-3.837, 4.094, -7.702], [-3.85, 5.476, -5.774], [-1.934, 6.856, -5.802], [-7.731, 5.464, -5.83], [-5.793, 6.833, -5.782], [-0.018, 5.47, -5.801], [-1.936, 1.348, -5.832], [-1.935, 8.208, -3.869], [-3.869, 4.104, -3.869], [1.935, 2.736, -3.869], [-3.869, 9.576, -3.869], [-1.935, 2.736, -3.869], [0.0, 4.104, -3.869], [-3.869, 5.472, -1.935], [-1.935, 6.84, -1.935], [-7.738, 5.472, -1.935], [-5.804, 6.84, -1.935], [0.0, 5.472, -1.935], [-1.935, 1.368, -1.935], [-1.935, 8.208, 0.0], [-3.869, 4.104, 0.0], [-5.804, 8.208, 0.0], [-3.869, 9.576, 0.0], [-1.935, 2.736, 0.0], [0.0, 4.104, 0.0], [-3.869, 5.472, 1.935], [-1.935, 6.84, 1.935], [-7.738, 5.472, 1.935], [-5.804, 6.84, 1.935], [0.0, 5.472, 1.935], [-1.935, 1.368, 1.935], [-1.935, 8.208, 3.869], [-3.869, 4.104, 3.869], [-5.804, 8.208, 3.869], [-3.869, 9.576, 3.869], [-1.935, 2.736, 3.869], [0.0, 4.104, 3.869], [-3.91, 5.46, 5.784], [-1.948, 6.768, 5.72], [-7.734, 5.452, 5.886], [-5.819, 6.853, 5.843], [0.034, 5.488, 5.765], [-1.911, 1.388, 5.823], [-3.956, 4.049, 7.689], [0.026, 4.175, 7.721], [-2.04, 8.167, 7.564], [-1.906, 2.819, 7.719], [-5.797, 8.238, 7.77], [-3.866, 9.584, 7.918], [-0.021, 5.769, 9.46], [-4.089, 5.493, 9.536], [-2.127, 6.882, 9.556], [-2.025, 1.679, 9.746], [-6.052, 7.048, 9.834], [-2.887, 9.268, 10.238], [-0.258, 0.782, 11.021], [-3.993, 3.661, 11.572], [-0.199, 4.744, 11.57], [-4.04, 7.592, 11.741], [-5.476, 5.538, 11.797], [-2.532, 5.726, 11.85], [-1.78, 2.872, 11.887], [1.367, 2.87, 11.904], [-4.029, 9.732, 12.752], [-0.187, 6.975, 12.859], [-2.048, 8.363, 12.923], [1.709, 5.572, 12.917], [0.279, 1.502, 13.542], [-3.544, 4.309, 13.772], [-0.706, 4.205, 13.779], [-4.587, 6.926, 13.837], [-6.028, 4.923, 14.5], [-2.14, 2.177, 14.512], [-2.102, 6.31, 14.534], [1.754, 3.536, 14.512], [-0.662, 8.356, 15.4], [3.194, 5.615, 15.337], [0.292, 5.594, 15.388], [-3.575, 8.355, 15.391], [-0.192, 2.853, 16.194], [-4.063, 5.605, 16.234], [-2.119, 4.235, 16.233], [-6.02, 6.967, 16.21], [-1.642, 6.972, 17.045], [2.218, 4.236, 17.039], [1.266, 6.977, 17.05], [-2.61, 9.715, 17.027], [-0.19, 4.922, 17.899], [-4.063, 7.666, 17.883], [-4.058, 3.552, 17.907], [-0.2, 0.819, 17.887], [-2.613, 5.609, 18.735], [1.258, 2.873, 18.713], [-1.637, 2.878, 18.747], [-5.514, 5.608, 18.724], [1.737, 5.614, 19.58], [-2.119, 8.344, 19.559], [-0.193, 6.964, 19.576], [-4.062, 9.727, 19.558], [-3.587, 4.234, 20.437], [0.293, 1.498, 20.434], [-0.687, 4.233, 20.428], [-4.543, 6.985, 20.393], [-2.143, 2.191, 21.249], [-5.978, 4.947, 21.252], [-2.126, 6.267, 21.253], [1.73, 3.57, 21.226]]}, "structure_relaxed_in_r2scan": {"lattice_angstrom": [[3.869, 5.472, 0.0], [-7.738, 5.472, 0.0], [0.068, 2.825, 37.653]], "species": ["V", "V", "V", "V", "V", "V", "V", "V", "V", "V", "V", "V", "P", "Rh", "Rh", "Rh", "P", "V", "Al", "Al", "P", "Al", "P", "P", "Al", "P", "Al", "P", "Al", "Al", "Al", "P", "Al", "P", "P", "Al", "P", "Al", "P", "Al", "P", "Al", "P", "Al", "P", "Al", "P", "Al", "P", "Al", "P", "Al", "P", "Al", "P", "Al", "P", "Al", "P", "Al", "P", "Al", "P", "Al", "P", "Al", "P", "Al", "P", "Al", "P", "Al", "P", "Al", "P", "Al", "P", "P", "P", "Al", "Al", "Al", "P", "Al", "Al", "P", "P", "P", "Al", "Al", "P", "P", "P", "V", "V", "V", "V", "V", "V", "V", "V", "V", "V", "V", "V", "Rh", "Rh", "Rh", "Rh", "V", "V", "V", "V", "V", "V", "V", "V", "V", "V", "V", "V", "Rh", "Rh", "Rh", "Rh", "V", "V", "V", "V", "V", "V", "V", "V", "V", "V", "V", "V", "Rh", "Rh", "Rh", "Rh"], "cartesian_positions_angstrom": [[-3.661, 5.495, -15.697], [-0.756, 5.48, -15.542], [-4.597, 8.249, -15.522], [0.237, 2.766, -15.491], [3.556, 5.543, -14.669], [-0.236, 8.272, -14.674], [-2.156, 9.677, -14.645], [1.633, 6.876, -14.595], [-2.677, 6.906, -13.963], [-5.558, 6.747, -13.842], [1.294, 4.13, -13.83], [-1.722, 4.156, -13.846], [-4.025, 4.934, -13.376], [-0.35, 6.182, -13.086], [-3.989, 8.828, -13.019], [-0.251, 2.188, -13.007], [-7.025, 5.495, -12.383], [2.226, 5.398, -12.049], [-2.599, 2.339, -11.977], [-1.754, 8.019, -11.814], [-0.054, 4.24, -11.742], [-5.823, 8.142, -11.52], [-3.901, 4.158, -11.329], [1.872, 6.776, -9.788], [-3.843, 10.97, -9.809], [-1.901, 6.922, -9.657], [-0.066, 5.427, -9.661], [-5.826, 6.887, -9.545], [-3.837, 5.632, -9.514], [-1.94, 2.688, -7.796], [-1.926, 8.252, -7.73], [-3.864, 9.614, -7.817], [-5.799, 8.26, -7.667], [-0.032, 4.077, -7.729], [-3.839, 4.11, -7.71], [-3.849, 5.479, -5.784], [-1.933, 6.864, -5.805], [-7.735, 5.472, -5.834], [-5.793, 6.838, -5.783], [-0.021, 5.471, -5.807], [-1.942, 1.356, -5.83], [-1.935, 8.208, -3.869], [-3.869, 4.104, -3.869], [1.935, 2.736, -3.869], [-3.869, 9.576, -3.869], [-1.935, 2.736, -3.869], [0.0, 4.104, -3.869], [-3.869, 5.472, -1.935], [-1.935, 6.84, -1.935], [-7.738, 5.472, -1.935], [-5.804, 6.84, -1.935], [0.0, 5.472, -1.935], [-1.935, 1.368, -1.935], [-1.935, 8.208, 0.0], [-3.869, 4.104, 0.0], [-5.804, 8.208, 0.0], [-3.869, 9.576, 0.0], [-1.935, 2.736, 0.0], [0.0, 4.104, 0.0], [-3.869, 5.472, 1.935], [-1.935, 6.84, 1.935], [-7.738, 5.472, 1.935], [-5.804, 6.84, 1.935], [0.0, 5.472, 1.935], [-1.935, 1.368, 1.935], [-1.935, 8.208, 3.869], [-3.869, 4.104, 3.869], [-5.804, 8.208, 3.869], [-3.869, 9.576, 3.869], [-1.935, 2.736, 3.869], [0.0, 4.104, 3.869], [-3.917, 5.461, 5.79], [-1.942, 6.752, 5.697], [-7.735, 5.456, 5.891], [-5.822, 6.86, 5.841], [0.047, 5.486, 5.773], [-1.906, 1.399, 5.823], [-3.958, 4.047, 7.682], [0.031, 4.192, 7.732], [-2.031, 8.146, 7.531], [-1.896, 2.833, 7.728], [-5.805, 8.236, 7.788], [-3.849, 9.565, 7.895], [-0.042, 5.786, 9.481], [-4.119, 5.46, 9.551], [-2.172, 6.872, 9.512], [-2.027, 1.659, 9.725], [-6.084, 7.022, 9.831], [-2.9, 9.221, 10.231], [-0.296, 0.764, 11.005], [-4.016, 3.641, 11.565], [-0.228, 4.737, 11.573], [-4.026, 7.599, 11.762], [-5.509, 5.514, 11.802], [-2.541, 5.713, 11.88], [-1.813, 2.833, 11.928], [1.368, 2.848, 11.881], [-4.011, 9.75, 12.808], [-0.164, 6.971, 12.884], [-2.057, 8.377, 12.983], [1.692, 5.564, 12.935], [0.269, 1.494, 13.535], [-3.546, 4.314, 13.755], [-0.689, 4.228, 13.8], [-4.595, 6.959, 13.852], [-5.989, 4.953, 14.547], [-2.125, 2.188, 14.546], [-2.109, 6.299, 14.572], [1.736, 3.546, 14.545], [-0.64, 8.36, 15.427], [3.191, 5.607, 15.339], [0.296, 5.62, 15.43], [-3.558, 8.364, 15.434], [-0.193, 2.858, 16.21], [-4.048, 5.606, 16.26], [-2.114, 4.231, 16.248], [-6.007, 6.975, 16.231], [-1.638, 6.979, 17.074], [2.229, 4.243, 17.047], [1.271, 6.978, 17.081], [-2.604, 9.718, 17.048], [-0.185, 4.92, 17.933], [-4.06, 7.671, 17.908], [-4.055, 3.553, 17.93], [-0.194, 0.822, 17.911], [-2.609, 5.608, 18.763], [1.256, 2.882, 18.747], [-1.638, 2.877, 18.778], [-5.512, 5.617, 18.746], [1.742, 5.612, 19.611], [-2.119, 8.355, 19.595], [-0.186, 6.964, 19.613], [-4.06, 9.728, 19.598], [-3.564, 4.233, 20.464], [0.295, 1.508, 20.463], [-0.693, 4.222, 20.462], [-4.557, 6.959, 20.402], [-2.135, 2.183, 21.301], [-5.971, 4.942, 21.279], [-2.127, 6.276, 21.28], [1.742, 3.559, 21.26]]}}], "notes_on_the_results": {"notes": ["in cell 1 the two interfaces together are rich in the semiconductor's anions, as the search could choose among a face's endings and add atoms; a real contact with fewer to draw on could have another barrier", "the search could add or remove atoms at the chemical potentials given, as if from a reservoir, and the interface energy includes what that gained; had the two crystals been their only source, with pure elements left over, the same cells would give 1.40 J/m², or less if those elements reacted in turn"]}, "run_times": ["structure search with the learned potential PET-MAD (141 atoms): 1,063 s on 16 vCPUs (AMD EPYC).", "r²SCAN relaxation in our DFT code (141 atoms): 154 s on 16 vCPUs (AMD EPYC).", "r²SCAN single point in our DFT code (141 atoms): 1,310 s on 16 vCPUs (Intel Xeon)."]}